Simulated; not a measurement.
{"formula": "AgBi2SbO6", "space_group": "R3", "property": "refractive index and optical absorption", "method": {"name": "r²SCAN with spin–orbit coupling, by independent particles, with the shift that would give HSE06's gap without the coupling, and without excitons, local fields or phonons", "program": "dft", "known_error": "In our tests it missed 15 measured gaps of compounds of Tl, Pb or Bi by 0.4 eV on average, mostly too low, and eight refractive indices were 4% too high."}, "notes": ["Each transition is smeared by 0.1 eV, which limits how well an onset is placed.", "The remaining notes are on the crystal's structure and ground state.", "r²SCAN puts Cu's and Ag's filled d levels too high, so such a compound's gap is typically 0.8 to 1.5 eV too narrow, and can close.", "With spin–orbit coupling a gap in r²SCAN is usually too narrow, so it needn't be nearer the real one than the gap without."], "structure": {"cell": {"a": 5.919, "c": 14.529}, "sites": [["Ag", "3a", 0, 0, 0], ["Bi", "3a", 0, 0, 0.2413], ["Bi", "3a", 0, 0, 0.7535], ["Sb", "3a", 0, 0, 0.4536], ["O", "9b", -0.003, 0.7442, 0.3583], ["O", "9b", 0.0143, 0.4111, 0.1855]], "relaxed_in": "r²SCAN", "starting_structure": "a calculated one from the Alexandria database"}, "values": {"refractive_index_at_long_wavelengths": 2.33, "electronic_permittivity": 5.41, "refractive_index_at_589_nm": 2.44, "refractive_index_at_589_nm_by_polarisation": {"across c": 2.47, "along c": 2.39}, "birefringence_at_long_wavelengths": 0.062, "birefringence_at_589_nm": 0.085, "abbe_number": 14, "onset_of_direct_absorption_at_1_per_μm_eV": 3.39, "onset_above_band_gap_eV": 0.09, "onset_of_direct_absorption_at_10_per_μm_eV": 3.5, "direct_absorption_at_589_nm_per_μm": 0, "efficiency_of_an_ideal_solar_cell_0.5_μm_thick_by_direct_absorption_percent": 1.7}, "ground_state": {"method": "r²SCAN", "program": "dft", "energy_above_hull_meV_per_atom": 71, "magnetic_order": "none"}, "notes_on_the_results": {"notes": ["Every transition is moved up by 0.91 eV, which without the coupling would make the least direct gap 3.99 eV, as in HSE06. The coupling narrows r²SCAN's least direct gap by 0.59 eV, to 2.49 eV, which the shift makes 3.39 eV. It narrows r²SCAN's band gap by 0.59 eV, and the same change turns the 3.90 eV in HSE06 into 3.31 eV.", "Up to 10 eV, the mean ε₂, smoothed by 0.1 eV, has peaks of 5.1 at 4.3 eV and 6.5 at 6.2 eV.", "Without the coupling, by the same functional and shift, absorption would reach 1 per μm at 3.99 eV, which is 0.09 eV above its band gap of 3.90 eV; the index at 589 nm would be 2.36; the Abbe number would be 19.0; a film's efficiency would be 0.0%."]}, "run_times": {"this_property": ["r²SCAN single point (10 atoms, 4×4×4 k-mesh): 8 s on 4 vCPUs (AMD EPYC).", "HSE06 single point with band energies (10 atoms, 50 k-points, bands at 4 k-points): 25 s on 16 vCPUs (AMD EPYC).", "r²SCAN+SOC single point with band energies (10 atoms, 4×4×4 k-mesh, with a search for the band edges over many further k-points): 9 s on 16 vCPUs (AMD EPYC).", "r²SCAN+SOC single point with independent-particle optics (10 atoms, 98 k-points, 6,272-point k-mesh for the optics, 164 bands): 12 min on 16 vCPUs (AMD EPYC).", "r²SCAN single point with independent-particle optics (10 atoms, 98 k-points, 6,272-point k-mesh for the optics, 82 bands): 1.7 min on 16 vCPUs (AMD EPYC).", "r²SCAN single point with independent-particle optics (10 atoms, 5×5×5 k-mesh, 82 bands, k·p interpolation between the k-points): 35 s on 4 vCPUs (AMD EPYC).", "Together these used 3.8 vCPU-hours."]}}